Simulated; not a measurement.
{"formula": "SrHgAs2O7", "space_group": "P-1", "property": "relaxed structure and formation energy", "method": {"name": "r²SCAN", "program": "dft", "known_error": "On oxides and halides in our tests, it missed measured formation enthalpies by 0.07 eV per atom and volumes by 1% on average. Its competing phases and elements may have used any of our builds. Put on one zero, their energies agreed within 0.13 meV per atom in nine of ten, but about one magnetic run in fifty ended in another state."}, "notes": ["A learned potential took the relaxation's first steps, and DFT finished it. No distortion of lower symmetry was looked for, except any that an order of spins or orbitals brings, so the crystal may be unstable against one.", "The values with spin–orbit coupling rest on a further run, with no atom moved. All the others leave it out.", "The hull is built from a list of measured and predicted phases of these elements, in the same method. Most of those were relaxed by a learned potential and then loosely by DFT, which in a few left the potential's cell as it was.", "A label such as As1 counts that element's sites, in the structure's order.", "Our list of phases has no other structure of this formula, so none was compared.", "The gap in r²SCAN is typically 20 to 30% too narrow, by our tests."], "values": {"formation_energy_eV_per_atom": -1.661, "energy_above_hull_meV_per_atom": 0, "cohesive_energy_eV_per_atom": 4.2, "band_gap_eV": 2.11, "gap_is_direct": false, "least_direct_gap_eV": 2.17, "density_g_per_cm3": 5.89, "volume_Å3_per_atom": 14.09, "magnetic_order": "none", "formation_energy_with_spin_orbit_eV_per_atom": -1.656, "band_gap_with_spin_orbit_eV": 2.06, "least_direct_gap_with_spin_orbit_eV": 2.11, "dimensions_of_bonding": 3, "is_polar": false, "nearest_neighbours_Å": {"As–O": 1.66, "Hg–O": 2.28, "Sr–O": 2.52}, "neighbours": {"Sr": "9 O (8 at 2.52 to 2.86 and 1 at 3.28 Å) [3 more O at 3.83 to 3.94 Å]", "Hg": "6 O at 2.28 to 2.61 Å [HgO₆ octahedron, uneven bonds, angles 74 to 113°]", "As1 and As2": "4 O at 1.66 to 1.77 Å [AsO₄ tetrahedron, angles 100 to 116°]", "O1": "1 As at 1.70 Å, 2 Hg at 2.34 and 2.61 Å and 1 Sr at 2.69 Å", "O2": "1 As at 1.68 Å, 1 Hg at 2.38 Å and 2 Sr at 2.55 and 2.86 Å", "O3, O6 and O7": "1 As at 1.66 to 1.68 Å, 1 Hg at 2.28 to 2.45 Å and 1 Sr at 2.52 to 2.69 Å", "O4": "1 As at 1.66 Å and 3 Sr (1 at 2.55, 1 at 2.83 and 1 at 3.28 Å)", "O5": "2 As at 1.77 Å (133° apart)"}, "shortest_distances_of_other_pairs_Å": {"Sr–As": 3.44, "Hg–Hg": 3.59, "Sr–Hg": 3.74}, "lowest_mixture_of_other_formulas": [{"formula": "SrAs2O6", "space_group": "P6_3/mcm", "share_of_atoms": 0.409, "formation_energy_eV_per_atom": -1.934, "structure_is_from": "the Materials Project"}, {"formula": "Hg3(AsO4)2", "space_group": "P2_1/c", "share_of_atoms": 0.394, "formation_energy_eV_per_atom": -0.946, "structure_is_from": "the Materials Project"}, {"formula": "Sr3(AsO4)2", "space_group": "R-3m", "share_of_atoms": 0.197, "formation_energy_eV_per_atom": -2.519, "structure_is_from": "the Materials Project"}], "energy_above_that_mixture_meV_per_atom": -1}, "structure": {"cell": {"a": 5.822, "b": 7.292, "c": 7.545, "alpha": 101.49, "beta": 89.76, "gamma": 98.96}, "sites": [["Sr", "2i", 0.1826, 0.2719, 0.4383], ["Hg", "2i", 0.189, 0.1736, 0.9066], ["As", "2i", 0.2912, 0.6678, 0.8792], ["As", "2i", 0.3152, 0.7755, 0.3174], ["O", "2i", 0.0859, 0.8065, 0.8655], ["O", "2i", 0.1089, 0.9141, 0.3235], ["O", "2i", 0.2192, 0.4488, 0.7621], ["O", "2i", 0.2583, 0.6308, 0.4622], ["O", "2i", 0.2896, 0.6237, 0.1011], ["O", "2i", 0.4107, 0.1085, 0.6588], ["O", "2i", 0.4399, 0.2239, 0.153]], "relaxed_in": "r²SCAN", "before_relaxation": {"source": "a calculated one from the Materials Project", "space_group": "P-1", "cell": {"a": 5.928, "b": 7.422, "c": 7.681, "alpha": 101.71, "beta": 90.07, "gamma": 98.74}, "sites": [["Sr", "2i", 0.1891, 0.2731, 0.4371], ["Hg", "2i", 0.1887, 0.173, 0.9048], ["As", "2i", 0.2896, 0.6676, 0.8805], ["As", "2i", 0.3149, 0.7753, 0.317], ["O", "2i", 0.0834, 0.8071, 0.8659], ["O", "2i", 0.1083, 0.9156, 0.3251], ["O", "2i", 0.2179, 0.4485, 0.7605], ["O", "2i", 0.2637, 0.6308, 0.462], ["O", "2i", 0.2864, 0.6211, 0.1013], ["O", "2i", 0.4107, 0.1071, 0.6588], ["O", "2i", 0.4401, 0.2246, 0.1503]]}}, "notes_on_the_results": {"notes": ["Through its 9 O, Sr shares a face with 1 Hg, edges with 3 Sr, 2 Hg and 2 As, and corners with 2 Sr and 5 As. Through its 6 O, Hg shares a face with 1 Sr, edges with 2 Sr and 1 Hg, and corners with 6 As. Through its 4 O, As1 shares corners with 3 Sr, 4 Hg and 1 As (As–O–As 133°). Through its 4 O, As2 shares edges with 2 Sr, and corners with 2 Sr, 2 Hg and 1 As (As–O–As 133°).", "The formation energy is relative to fcc Sr (ferromagnetic in r²SCAN, unlike the real metal; the moments lower that metal by about 8 meV per Sr atom), solid Hg, black As (not its usual form) and O₂ molecules.", "The relaxed crystal is itself among the listed phases, one from the Materials Project, and the Materials Project or the COD lists a sample in its space group.", "No moments survive from a start with parallel spins.", "The band gap is indirect, from a point near k = (0, 0.4, 0.35) to Γ. The least direct gap lies at Γ. Here k is in the reciprocal axes of the conventional cell."]}, "run_times": {"relaxation_and_ground_state": ["The learned potential PET-MAD, first guess at the structure, which DFT may not use (22 atoms): 26 s on 4 vCPUs (AMD EPYC).", "r²SCAN single point, 2 runs (22 atoms): 11 s (36 k-points, spin-polarised) and 19 s (140 k-points) on 16 vCPUs (AMD EPYC).", "r²SCAN single point (22 atoms, 24 k-points): 10 s on 4 vCPUs (AMD EPYC).", "r²SCAN relaxation (22 atoms, 36 k-points, 7 steps): 16 s on 16 vCPUs (AMD EPYC).", "r²SCAN single point with band energies, 2 runs (22 atoms, 36 k-points): 13 s (bands at 45 k-points) and 20 s (bands at 140 k-points) on 16 vCPUs (AMD EPYC).", "r²SCAN+SOC single point with band energies (22 atoms, 24 k-points, bands at 13 k-points): 22 s on 16 vCPUs (AMD EPYC).", "Together these used 29 vCPU-minutes."]}}